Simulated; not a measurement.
{"property": "adsorption energy", "adsorbate": "AlEt3", "adsorbate_name": "triethylaluminium", "adsorbate_formula": "C6H15Al", "surface": "θ-TaN(0001), with a full layer of NH in the places of the next N", "series": ["Adsorption of compounds of Al on θ-TaN(0001), with a full layer of NH in the places of the next N, changing the ligands", "Adsorption of AlEt3 on NHx-ended nitrides, changing the nitride"], "definition": "The energy of the slab with one adsorbate, less those of the relaxed clean slab and the free adsorbate, so that a negative one means binding. It has no zero-point, thermal or spin–orbit term.", "method": "Plane-wave PAW DFT, with a dipole correction and Gaussian smearing of 0.2 eV, extrapolated to none. r²SCAN+rVV10 relaxed the slabs at a cutoff of 570 eV with a shifted 2×2 mesh, and their energies are single points with a shifted 3×3 mesh. rev-vdW-DF2 and vdW-DF2 each relaxed the lowest structure and its references again, with no search of its own (so a looser form may be lower in it) and with the slab scaled to its own lattice, at 510 eV (570 for vdW-DF2). The free adsorbate is in a box, at Γ with 0.01 eV of smearing, relaxed from a conformer that the learned potential OrbMol chose. The DFT code's cutoffs are the middle of a smooth edge, and its single points have its search for lower electronic states. The slab's runs have no spin.", "slab": "The slab was cut from the bulk crystal, with 7 atomic layers, and Ta outermost on both sides. The lowest 3 are held at the bulk's places. Its cell has 48 Ta, 48 N and 12 H, and one adsorbate on one side, which is 1.12 per nm².", "search": "The learned potential PET-MAD with D3 and another learned potential proposed poses from 240 starts and 48 further moves. DFT took a few steps in 10 trials, and went on to relax 4. The search was for the whole molecule, and didn't look for its reactions, whose products may lie much lower. Starts were put in contact, so a barrier may lie between the gas and a structure here.", "known_errors": "This sort of face wasn't checked against measurements. On others r²SCAN+rVV10 mostly bound small adsorbates too strongly, with mean errors of 23% for atoms, radicals and CO on bare metals, 31% for other molecules there and 41% on bare conducting compounds. Against the RPA on its own structures, on Cu, Ru, Mo and TiN, r²SCAN+rVV10 bound molecules more strongly by 0.42 eV on average (44%, in 38 cases), and atoms and radicals by 0.45 eV (12%, in 17). rev-vdW-DF2 did so by 21% and 13%. In 70 random cases, two searches that were at least as thorough as this one differed by over 0.05 eV in five (by up to 1.2 eV, or about 50%), and in a sixth only one of them found a minimum with the molecule whole. So a lower structure is missed in a few per cent or more. In 25 cases, 1.3 to 2 times the area moved the energy by 0.02 eV on average (1%), and 0.19 at most. On ten metallic faces two more held layers moved CO's and O's energies by 0.06 eV on average (2%), and by 0.13 at most.", "notes": ["θ-TaN has the structure of WC, and isn't the usual hexagonal phase, ε. Barrier films are mostly cubic or amorphous. The full, ordered layer is an idealised ending.", "The energies count from a single molecule, but its vapour can be largely dimers or larger clusters, from which it would bind less strongly."], "adsorption_energy_eV": {"r²SCAN+rVV10": -1.06, "rev-vdW-DF2": -0.8, "vdW-DF2": -0.47}, "agreement": "The 3 functionals agree on the sign. They span 0.59 eV, or 56% of r²SCAN+rVV10's value.", "log10_of_the_desorption_rate_per_s": {"about": "Only an estimate, which takes the binding energy for the barrier. Its prefactor of 1e16 per second is assumed, and could be off by two or three powers of ten. Each 0.1 eV of error in the energy is about another, and r²SCAN+rVV10 mostly binds too strongly, so the true rate is probably higher, and may lie outside the range. A reaction may come first.", "150 °C": {"r²SCAN+rVV10": 3, "range_over_the_functionals": [3, 10]}, "300 °C": {"r²SCAN+rVV10": 7, "range_over_the_functionals": [7, 12]}}, "in_r²SCAN+rVV10": {"geometry": {"about": "A bond here is a distance within 0.4 Å of the sum of two covalent radii, or 0.3 Å with H.", "binding": "Its Al is bonded to 1 N of the surface. Within the slab 1 Ta–H bond formed.", "bonds_to_the_surface": {"adsorbate Al (which had bonds to 3 C) to surface N (which had bonds to 1 H and 3 Ta)": {"ang": [2.06], "bond_index_ICOBI": [0.46]}}, "height_of_its_lowest_Al_over_the_outermost_N_ang": 2.2, "its_most_changed_bonds_free_and_adsorbed_ang": {"Al–C": [[1.963, 2.023], [1.963, 2.014], [1.963, 2.01]]}, "angles_free_and_adsorbed_deg": {"at its bonded Al": [[119.9, 120.0, 120.1], [104.5, 106.8, 108.0]]}, "largest_move_in_the_slab_but_for_H_ang": {"N": 0.21}, "shortest_distance_to_its_periodic_images_ang": 3.94}, "parts_of_the_energy_eV": {"straining_the_slab": 0.82, "straining_the_adsorbate": 0.84, "between_its_periodic_images_without_the_slab": -0.02, "joining_the_two_in_those_shapes": -2.7}, "rVV10's_term_within_the_whole_eV": -0.7, "bader_charges_e": {"net_on_the_adsorbate's_atoms": 0.03, "at_its_closest_bonds_before_and_after": {"adsorbate Al (which had bonds to 3 C)": [2.32, 2.38], "surface N (which had bonds to 1 H and 3 Ta)": [-1.43, -1.63]}}, "dipole_of_the_free_adsorbate_debye": 0.01, "work_function_clean_and_covered_eV": [2.97, 4.47], "other_relaxed_structures": [{"binding": "No atom of it is within bonding distance of the surface, and it has no ordinary hydrogen bond.", "energy_from_the_same_zero_eV": -0.89}], "structure": {"about": "In Å, from the slab's nearest atom, with z along the outward normal.", "cell_ang": [[10.15, 0.0, 0.0], [-5.075, 8.79, 0.0], [0.0, 0.0, 32.0]], "adsorbate": ["Al -0.47 2.90 1.22", "C -3.33 3.68 2.17", "C -1.86 4.11 2.02", "H -3.85 4.23 2.96", "H -3.89 3.85 1.25", "H -3.41 2.62 2.41", "H -1.41 4.12 3.03", "H -1.81 5.17 1.72", "C 0.50 0.26 2.32", "C -0.77 1.04 1.94", "H 1.06 0.79 3.10", "H 0.29 -0.74 2.71", "H 1.20 0.14 1.49", "H -1.43 0.40 1.34", "H -1.34 1.21 2.86", "C 1.49 5.06 2.19", "C 1.28 3.55 2.00", "H 1.60 5.60 1.24", "H 0.64 5.52 2.70", "H 2.38 5.30 2.78", "H 1.24 3.10 3.00", "H 2.19 3.10 1.56"], "nearest_atoms_of_the_slab": ["H 0.00 0.00 0.00", "H -5.06 2.92 0.00", "H -2.46 4.42 -0.01", "H 2.62 4.42 0.01", "H 0.00 5.89 0.02", "H -2.56 1.45 0.02", "N -0.06 2.95 -0.80", "H 0.88 3.08 -0.35", "H 2.58 1.46 0.02", "H 2.57 7.34 0.02", "H 2.55 -1.47 0.01", "H -5.05 5.88 0.01", "N -2.53 4.42 -1.02", "N -5.06 2.93 -1.01", "N 2.56 4.40 -1.00", "N 0.01 5.88 -0.99", "N 0.02 -0.01 -1.01", "N -2.54 1.47 -1.00", "N 2.56 7.33 -1.00", "N 2.56 1.47 -1.00", "N -5.06 5.87 -1.00", "N 2.56 -1.46 -1.00", "Ta 1.70 5.85 -2.22", "Ta -3.35 2.94 -2.23", "Ta -0.81 1.48 -2.20", "Ta 1.70 0.01 -2.23", "Ta -0.82 4.40 -2.21", "H 0.03 8.80 0.01"]}}, "as_the_other_functionals_relaxed_it": {"rev-vdW-DF2": {"lattice_longer_by_percent": 0.3, "bond_from_its_Al_to_N_ang": 2.1}, "vdW-DF2": {"lattice_longer_by_percent": 2.7, "bond_from_its_Al_to_N_ang": 2.23}}, "orbital_levels_from_the_vacuum_eV": {"about": "An empty level within 1.2 eV of the vacuum is left out.", "r²SCAN+rVV10": {"free_adsorbate": {"highest_filled": -5.91}}}, "runs_below": "They are those on the slab with its adsorbate, and any that ran out of memory. The references' had like inputs, and are left out with their warnings. The first steps were stopped after six on purpose, which the DFT code can call a failure.", "run_times": ["relaxations with a learned potential, and not DFT (130 atoms): 51 s on one shared H100.", "search for poses with the learned potential PET-MAD-S 1.6.0 and D3 (130 atoms): 1,193 s on 16 vCPUs (Intel Xeon).", "r²SCAN+rVV10 first steps from several poses in the DFT code, 3 runs (130 atoms): 787 to 2,227 s each on 8 vCPUs (AMD EPYC, Intel Xeon).", "r²SCAN+rVV10 relaxation, 3 runs (130 atoms): 135 to 563 s each on 8 vCPUs (AMD EPYC, Intel Xeon).", "run in the DFT code that needed more memory, 2 runs: 1,065 to 1,282 s each on 8 vCPUs (AMD EPYC).", "r²SCAN+rVV10 single point (130 atoms): 1,833 s on 16 vCPUs (Intel Xeon).", "r²SCAN+rVV10 single point, 3 runs (130 atoms): 850 to 1,662 s each on 8 vCPUs (Intel Xeon).", "rev-vdW-DF2 relaxation (130 atoms): 443 s on 8 vCPUs (Intel Xeon).", "rev-vdW-DF2 single point (130 atoms): 155 s on 8 vCPUs (AMD EPYC).", "vdW-DF2 relaxation (130 atoms): 1,156 s on 8 vCPUs (Intel Xeon).", "vdW-DF2 single point (130 atoms): 300 s on 8 vCPUs (AMD EPYC)."]}